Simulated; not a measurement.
{"formula": "Li3Mg2UO6", "space_group": "C2/m", "property": "refractive index and optical absorption", "method": {"name": "r²SCAN+U by independent particles, moved to HSE06's gap, without excitons, local fields, phonons or spin–orbit coupling", "program": "dft", "known_error": "We have no test on magnets, and in our tests on 54 other crystals with direct gaps over 1.2 eV, it missed the refractive index measured below the gap by 3% on average."}, "notes": ["In a magnet one shift for all transitions is crude, and those within an ion's own shell, which colour many such crystals, are missing. With uranium, spin–orbit coupling could lower the edge by anything from almost nothing to about 1.2 eV, and no value from this spectrum is corrected for that. If p, d or f levels of uranium form a band edge, spin–orbit coupling mixes them, which can brighten a weak or forbidden transition, though not one that parity forbids, and can shrink the spread between polarisations. r²SCAN+U misplaces the f levels of uranium, so the transitions from or to them are unreliable.", "Spin–orbit coupling, which is left out, splits a partly filled f shell, and may change the gap and this spectrum markedly.", "The onsets share the error of HSE06's gap. We have no test on such magnets, and in our tests on four magnetic dioxides of actinides HSE06 missed the measured gap by 0.3 eV on average.", "The remaining notes are on the crystal's structure and ground state.", "The ground state's moments on uranium are the spins alone, without the orbital moments that spin–orbit coupling brings. The real moments on uranium, and their order, may be quite different, or they may vanish.", "In our tests on UO₂, CeO₂ and CeF₃, the gap in r²SCAN+U was about 1 to 3 eV too narrow (against the measured gaps in Chen and Kaltsoyannis, J. Phys. Chem. C 126, 11426, 2022; Lukens et al., Chemical Science, 2023; and Itoh et al., Journal of Luminescence, 2009).", "With spin–orbit coupling a gap in r²SCAN+U is usually too narrow, so it needn't be nearer the real one than the gap without.", "r²SCAN+U can choose the wrong magnetic order, or give one to a crystal that really has none."], "caution": "Some of these results are doubtful; see the notes after them.", "values": {"refractive_index_at_long_wavelengths": 1.86, "electronic_permittivity": 3.46, "refractive_index_at_589_nm": 1.89, "refractive_index_at_589_nm_by_polarisation": {"nearly perpendicular to the ab plane": 1.84, "along b": 1.91, "at 7° from a": 1.93}, "birefringence_at_long_wavelengths": 0.083, "birefringence_at_589_nm": 0.089, "abbe_number": 41, "onset_of_direct_absorption_at_1_per_μm_eV": 4.14, "onset_above_band_gap_eV": 0.13, "onset_of_direct_absorption_at_10_per_μm_eV": 5.89, "direct_absorption_at_589_nm_per_μm": 0, "efficiency_of_an_ideal_solar_cell_0.5_μm_thick_by_direct_absorption_percent": 0.0}, "structure": {"cell": {"a": 5.328, "b": 9.445, "c": 5.166, "beta": 107.52}, "sites": [["Li", "2a", 0, 0, 0], ["Li", "4g", 0, 0.3031, 0], ["Mg", "4h", 0, 0.1673, 0.5], ["U", "2d", 0, 0.5, 0.5], ["O", "4i", 0.2288, 0, 0.726], ["O", "8j", 0.2396, 0.3305, 0.7345]], "relaxed_in": "r²SCAN+U (U = 1 eV on uranium)", "starting_structure": "a calculated one from the Alexandria database"}, "ground_state": {"method": "r²SCAN+U", "program": "dft", "energy_above_hull_meV_per_atom": 49, "magnetic_order": "ferromagnetic", "kind_of_order_is_decided_in_this_method": false}, "notes_on_the_results": {"notes": ["Every transition is moved up by 1.18 eV, which makes the least direct gap 4.06 eV, as in HSE06. The band gap in HSE06 is 4.00 eV, and without phonons nothing is absorbed between the two.", "The transition across r²SCAN+U's least direct gap, at Γ, is forbidden or nearly so: its Kane energy 2|p|²/m is under 0.01 eV. The first transition at that point whose mean Kane energy is 1 eV or more lies 2.49 eV higher.", "Some polarisation reaches 1 per μm at 4.12 eV, but from 4.71 to 5.51 eV none does, and only at 5.60 eV do they all. The first polarisation lies along b and the last at 51° from c, 90° apart. In between, the strongest absorption falls back to 0.00 per μm, at 4.90 eV.", "Up to 11 eV, the mean ε₂, smoothed by 0.1 eV, has peaks of 3.2 at 6.6 eV and 3.3 at 7.6 eV.", "A weaker band lies below the main absorption, and the onset at 1 per μm may be either's.", "The remaining notes are on the crystal's structure and ground state.", "The magnetic order is undecided, since the lowest states are too close to rank with confidence."]}, "run_times": {"this_property": ["HSE06 single point with band energies, 2 runs (12 atoms, 4×4×4 k-mesh, bands at 3 k-points, spin-polarised): 53 to 81 s each on 16 vCPUs (Intel Xeon).", "PBEsol+U single point, 2 runs (12 atoms, 3×3×3 k-mesh, spin-polarised): 7 s each on 4 vCPUs (Intel Xeon).", "PBEsol+U search for the lowest filling of the orbitals (12 atoms, 3×3×3 k-mesh, spin-polarised, light settings): 50 s on 4 vCPUs (Intel Xeon).", "r²SCAN+U single point with independent-particle optics, 2 runs (12 atoms, 288 k-points, spin-polarised): 25 s (1 k-point for the optics, 30 empty bands) and 3.1 min (43 empty bands, k·p interpolation between the k-points) on 16 vCPUs (Intel Xeon).", "Together these used 96 vCPU-minutes."]}}